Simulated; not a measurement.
{"formula": "BaSn3", "space_group": "P6_3/mmc", "property": "electric field gradients and quadrupole couplings", "method": {"name": "r²SCAN", "program": "dft", "known_error": "In our tests on 74 crystals, 83 quadrupole couplings of various elements lay typically 10% from the measured ones, and within 25% four times in five, though small ones can be far off."}, "notes": ["The gradients are for atoms at rest. Vzz is the tensor's principal value of largest size. A coupling is the size of eQVzz/h, for the isotope's tabulated quadrupole moment Q (Stone, IAEA, INDC(NDS)-0833, 2021).", "Spin–orbit coupling is left out, which can move the gradients at and beside Sn. In our tests it moved some heavy elements' by next to nothing, and Bi's in Bi₂Se₃ by over half.", "The remaining notes are on the crystal's structure and ground state.", "r²SCAN puts grey tin, the reference for Sn, about 0.1 eV per atom too far below white tin, the metal (against the real difference in Mehl et al., arXiv:2010.07168). So a metal's formation energy can be about 0.1 eV too high for each Sn atom, as our fit to measured intermetallics also finds, with a wide scatter. That changes its energy above the hull only where elemental Sn is a competing phase."], "caution": "Some of these results are doubtful; see the notes after them.", "structure": {"cell": {"a": 7.424, "c": 5.415}, "sites": [["Ba", "2c", "1/3", "2/3", 0.25], ["Sn", "6h", 0.8617, 0.7234, 0.25]], "relaxed_in": "r²SCAN", "starting_structure": "a measured one from the Crystallography Open Database"}, "values": {"sites": {"Ba": {"Vzz_1e21_V_per_m2": 1.97, "asymmetry": 0.0, "Vzz_axis": "along c", "isotope": "137Ba", "quadrupole_coupling_size_MHz": 11.2, "highest_NQR_line_MHz": 5.62}, "Sn": {"Vzz_1e21_V_per_m2": 7.81, "asymmetry": 0.16}}}, "ground_state": {"method": "r²SCAN", "program": "dft", "energy_above_hull_meV_per_atom": 28, "magnetic_order": "none"}, "notes_on_the_results": {"notes": ["At Ba, a coarser mesh of k-points changes the gradient by 11%.", "At Sn, a coarser mesh of k-points may change the gradient by up to a quarter, or by 0.04 × 10²¹ V/m² where it is small.", "The remaining notes are on the crystal's structure and ground state.", "Learned potentials relaxed some other structures of this formula and put them higher, and DFT didn't calculate them, so one may still be lower."]}, "run_times": {"this_property": ["r²SCAN single point with electric field gradients (8 atoms, 1,815 k-points): 17 s on 16 vCPUs (Intel Xeon).", "r²SCAN single point with electric field gradients (8 atoms, 972 k-points): 20 s on 4 vCPUs (AMD EPYC).", "Together these used 5.9 vCPU-minutes."]}}